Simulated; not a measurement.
{"material": "amorphous SiO₂/largely crystalline HfO₂ with an oxide layer of 75% Sc and 25% C", "family": "dipole layers between amorphous silica and largely crystalline hafnia", "design": {"dopant": "Sc", "codopant": "C", "share": 25}, "added_cations_1e14_per_cm2": {"C": 1.81, "Sc": 5.44}, "method": "Learned potentials made this structure. NEP89 quenched the two films, and PET-MAD relaxed them, and then, with every mass set to 25 u, melted the middle of the stack at 5000 K, held it at 3200 K for 4.5 ps, cooled it to 1400 K in 9 ps and then to 100 K, and relaxed it. r²SCAN at 500 eV (PAW, Γ point, dipole correction) then relaxed it for up to 12 steps, towards 0.12 eV/Å. Atoms tagged 0 stayed where the potentials put them, and those tagged 2 moved as one body. The undoped stacks' and crystalline oxides' values were calculated beforehand in the DFT code, with the same PAW files. A threshold shift is the vacuum step of a blank, which is the same stack with a layer of HfO₂, less this stack's. In trials with C alone, no chain of bonds joined the silica to the hafnia in 12 of 16 cells. The shift of such a cell is that of two separate faces with the oxide between them, and not of a bonded gate stack. About half of the carbon was free CO₂.", "check_against_measurements": "This method missed its check: for six elements, differences between mean shifts were 0.32 V off, where 0.25 was allowed and predicting no change gives 0.44. That supports a large change's direction, and not its size. The other quantities are unchecked. No measured shift was compared for C. Measured with Sc alone, in other stacks: −0.05 V for a whole film of its oxide, with fixed charge taken out (Adachi et al., ECS Transactions 11(4), 157, 2007).", "limits": "There is no silicon channel, gate metal or fixed charge, and the layer was put at the interface by hand. The potentials have no explicit long-range electrostatics. PET-MAD's energies favour large dipoles more than r²SCAN's do, so it probably exaggerates differences between layers. The slab's free faces can set its gap. The melt's height is fixed by an assumed volume for each oxide, which the added thickness mostly repeats.", "note": "This is one small glass. Its step scatters from glass to glass by 0.6 to 1.2 V, depending on the layer, so only the mean of many is a prediction. A state's shares are as the DFT code divides it among the atoms, and another division would give other shares.", "zero_of_the_shifts": "The blank only adds HfO₂ to HfO₂, which should shift nothing, yet its vacuum step lies 0.26 ± 0.05 V from that of the stack with no layer, for an unknown cause. So the zero of these shifts is unsure by about that much, and those from the blank were mostly more negative than the measured ones. This layer's mean shift is negative from the blank and positive from the stack with no layer, so the calculation doesn't show which way it moves a threshold.", "threshold_shift_of_all_cells_V": {"mean": -0.112, "standard_error": 0.085, "cells": 128, "mean_from_the_stack_with_no_layer": 0.152}, "r2SCAN": {"vacuum_step_hafnia_less_silica_eV": -0.049, "slab_gap_eV": 3.542, "highest_filled_state_shares": {"O": 0.95, "Si": 0.0, "Hf": 0.05, "C": 0.0, "Sc": 0.0}, "lowest_empty_state_shares": {"O": 0.4, "Si": 0.01, "Hf": 0.47, "C": 0.0, "Sc": 0.12}, "threshold_shift_V": -0.919, "largest_force_left_eV_per_angstrom": 0.053, "dopants": {"C": {"effective_coordination_number": 2.92, "oxygen_bond_angstrom": 1.279, "share_of_its_oxygens_on_Si": 0.33, "share_of_its_oxygens_on_Hf": 0.5}, "Sc": {"effective_coordination_number": 4.6, "oxygen_bond_angstrom": 2.061, "share_of_its_oxygens_on_Si": 0.4, "share_of_its_oxygens_on_Hf": 0.6}}, "Si_O_Si_bridges": 39, "oxygens_on_one_Si": 18, "O_O_bonds": 0}, "structure_from_the_learned_potentials": {"cell_angstrom": [10.5, 10.5, 29.0], "elements": "O O O Si O O Si O O Si Si Si O O Si Si O Si O Si O Si Si Si O O Si O Si O O O Si Si O O Si O O Si O O Si O O O O O O O O O O Si O Si Si O O Si O O O O O O O O Si O O O O Hf Hf O O O O O O O O Hf Hf O O Hf O O O Hf O O O O Hf Hf O O O O Hf O Hf O O O Hf O Hf Hf O O O O O Hf Hf Hf O O O Hf Hf O O Hf O Hf O O O Hf O Hf O O O O Hf O Hf O O C Sc O O O O O Sc O O O O Sc O Sc Sc O O Sc C", "tags": "011011110011110001000010000011011101011110111101000011001110011110001010212112212221211212111111112222111222212212111221122122111222221121122211111111111111111111111", "positions_angstrom": [[9.99, 1.163, 5.375], [6.464, 1.446, 10.832], [6.537, 7.705, 12.316], [6.334, 0.602, 7.165], [10.149, 8.446, 9.376], [7.588, 5.381, 12.377], [8.404, 4.063, 11.873], [0.044, 9.427, 11.89], [8.33, 4.993, 7.867], [7.31, 4.896, 9.132], [10.415, 1.731, 9.266], [4.203, 8.435, 9.82], [8.187, 9.782, 10.75], [3.795, 4.38, 10.112], [10.016, 8.405, 7.756], [2.273, 7.023, 6.985], [2.165, 5.665, 6.087], [7.505, 6.734, 11.482], [5.89, 4.426, 8.451], [10.462, 2.546, 6.164], [2.137, 4.033, 8.156], [7.879, 7.685, 5.942], [5.897, 7.847, 16.703], [8.198, 4.75, 6.251], [9.816, 9.944, 7.255], [5.176, 10.099, 6.613], [4.969, 8.501, 6.835], [7.59, 0.715, 6.146], [0.828, 3.504, 16.565], [7.063, 6.302, 9.96], [8.616, 7.689, 7.379], [1.902, 3.751, 12.556], [0.881, 3.977, 11.326], [9.48, 8.8, 10.798], [2.608, 6.528, 8.51], [7.971, 3.937, 10.282], [9.007, 10.452, 5.93], [9.997, 4.482, 12.114], [3.816, 7.136, 10.737], [7.55, 0.582, 9.963], [3.347, 1.4, 10.124], [3.49, 7.952, 6.39], [3.514, 6.915, 12.346], [8.98, 7.409, 11.447], [8.878, 1.438, 9.61], [9.651, 3.628, 16.547], [8.546, 9.016, 5.178], [0.456, 2.725, 10.424], [6.987, 0.029, 8.53], [0.841, 7.789, 7.034], [8.214, 6.169, 5.408], [1.482, 3.083, 5.803], [4.469, 5.728, 12.947], [5.484, 8.957, 12.342], [6.249, 7.796, 6.097], [5.566, 3.624, 7.052], [2.575, 5.086, 9.327], [4.817, 2.678, 12.768], [0.893, 0.45, 9.438], [2.477, 4.132, 6.571], [10.492, 2.224, 7.747], [8.06, 2.744, 12.695], [5.17, 9.328, 10.789], [2.868, 9.32, 9.534], [1.981, 6.655, 12.699], [5.664, 2.043, 7.365], [4.088, 3.887, 6.424], [4.992, 8.235, 8.424], [2.311, 0.198, 10.157], [6.736, 4.058, 6.004], [1.308, 5.182, 10.345], [9.41, 3.754, 5.821], [3.494, 0.352, 21.808], [8.203, 5.227, 16.202], [2.082, 5.608, 22.293], [2.017, 5.591, 20.223], [2.31, 9.259, 20.135], [8.702, 2.11, 23.773], [8.704, 9.106, 23.774], [4.752, 4.946, 19.436], [0.966, 0.359, 22.008], [6.218, 3.86, 22.008], [0.645, 9.109, 23.82], [5.411, 5.73, 14.684], [9.998, 0.358, 23.4], [1.771, 4.46, 17.567], [3.568, 7.09, 18.609], [2.083, 9.108, 22.294], [9.412, 0.69, 15.522], [8.703, 5.61, 23.775], [4.353, 2.452, 19.152], [8.075, 1.959, 16.719], [3.256, 0.19, 17.489], [1.603, 6.696, 15.341], [7.118, 5.828, 20.133], [5.195, 10.235, 19.43], [5.123, 6.814, 19.826], [6.462, 1.656, 13.212], [8.746, 7.353, 21.816], [3.452, 9.106, 23.766], [8.746, 0.354, 21.817], [0.644, 2.109, 23.821], [1.628, 7.457, 19.611], [5.849, 9.409, 16.448], [10.376, 7.502, 16.248], [6.218, 0.361, 22.008], [3.493, 3.856, 21.81], [0.965, 3.858, 22.005], [4.746, 7.358, 23.395], [10.217, 7.81, 19.625], [7.334, 9.109, 22.301], [2.081, 2.109, 22.293], [4.523, 7.106, 16.111], [5.892, 2.109, 23.821], [6.26, 7.455, 18.264], [1.115, 1.987, 16.951], [7.511, 8.982, 20.129], [4.745, 0.357, 23.394], [9.998, 3.858, 23.399], [2.82, 6.131, 16.823], [2.116, 2.026, 20.171], [0.968, 7.358, 22.007], [6.219, 7.36, 22.01], [6.095, 3.419, 19.099], [4.746, 3.858, 23.394], [5.893, 5.608, 23.822], [8.971, 6.685, 17.523], [7.077, 0.334, 19.394], [7.351, 3.91, 17.576], [7.333, 2.11, 22.3], [3.451, 2.106, 23.764], [3.453, 5.61, 23.765], [0.646, 5.607, 23.82], [9.998, 7.358, 23.399], [6.279, 1.648, 17.779], [8.385, 7.314, 19.502], [3.495, 7.354, 21.808], [8.514, 0.586, 18.024], [1.345, 3.858, 15.046], [8.743, 3.857, 21.817], [7.333, 5.609, 22.302], [5.892, 9.111, 23.821], [3.379, 0.486, 19.548], [9.668, 6.034, 14.995], [6.882, 4.469, 14.915], [9.703, 9.992, 15.767], [1.973, 0.57, 16.04], [1.036, 10.148, 13.748], [7.178, 2.167, 20.193], [2.032, 10.475, 11.807], [6.885, 6.894, 15.775], [6.042, 10.225, 13.126], [3.219, 3.228, 14.125], [1.304, 7.306, 17.642], [3.921, 4.674, 15.488], [4.141, 8.308, 13.024], [8.968, 8.979, 15.539], [5.046, 0.7, 16.453], [3.542, 1.521, 15.136], [4.622, 2.702, 10.695], [2.875, 3.783, 19.693], [6.702, 1.56, 15.225], [0.379, 9.648, 16.297], [0.855, 5.484, 13.833], [1.04, 10.021, 12.534]]}, "structure_after_r2SCAN": {"cell_angstrom": [10.5, 10.5, 29.0], "elements": "O O O Si O O Si O O Si Si Si O O Si Si O Si O Si O Si Si Si O O Si O Si O O O Si Si O O Si O O Si O O Si O O O O O O O O O O Si O Si Si O O Si O O O O O O O O Si O O O O Hf Hf O O O O O O O O Hf Hf O O Hf O O O Hf O O O O Hf Hf O O O O Hf O Hf O O O Hf O Hf Hf O O O O O Hf Hf Hf O O O Hf Hf O O Hf O Hf O O O Hf O Hf O O O O Hf O Hf O O C Sc O O O O O Sc O O O O Sc O Sc Sc O O Sc C", "tags": "011011110011110001000010000011011101011110111101000011001110011110001010212112212221211212111111112222111222212212111221122122111222221121122211111111111111111111111", "positions_angstrom": [[9.99, 1.163, 5.375], [6.424, 1.439, 10.792], [6.458, 7.701, 12.237], [6.334, 0.602, 7.165], [10.128, 8.419, 9.373], [7.538, 5.364, 12.337], [8.349, 4.04, 11.844], [0.029, 9.413, 11.856], [8.33, 4.993, 7.867], [7.31, 4.896, 9.132], [10.377, 1.702, 9.245], [4.156, 8.454, 9.783], [8.176, 9.787, 10.739], [3.768, 4.41, 10.101], [10.016, 8.405, 7.756], [2.273, 7.023, 6.985], [2.165, 5.665, 6.087], [7.466, 6.732, 11.466], [5.89, 4.426, 8.451], [10.462, 2.546, 6.164], [2.137, 4.033, 8.156], [7.879, 7.685, 5.942], [5.682, 7.698, 16.464], [8.198, 4.75, 6.251], [9.816, 9.944, 7.255], [5.176, 10.099, 6.613], [4.969, 8.501, 6.835], [7.59, 0.715, 6.146], [0.624, 3.307, 16.339], [7.065, 6.304, 9.931], [8.616, 7.689, 7.379], [1.859, 3.752, 12.428], [0.822, 3.974, 11.232], [9.447, 8.781, 10.788], [2.608, 6.528, 8.51], [7.928, 3.905, 10.256], [9.007, 10.452, 5.93], [9.939, 4.464, 12.02], [3.743, 7.164, 10.676], [7.528, 0.581, 9.961], [3.284, 1.414, 10.04], [3.49, 7.952, 6.39], [3.4, 6.932, 12.27], [8.942, 7.405, 11.454], [8.84, 1.448, 9.586], [9.454, 3.447, 16.33], [8.546, 9.016, 5.178], [0.437, 2.691, 10.378], [6.987, 0.029, 8.53], [0.841, 7.789, 7.034], [8.214, 6.169, 5.408], [1.482, 3.083, 5.803], [4.332, 5.706, 12.803], [5.402, 8.946, 12.305], [6.249, 7.796, 6.097], [5.566, 3.624, 7.052], [2.548, 5.098, 9.317], [4.723, 2.658, 12.677], [0.828, 0.408, 9.422], [2.477, 4.132, 6.571], [10.492, 2.224, 7.747], [8.03, 2.711, 12.653], [5.083, 9.36, 10.762], [2.837, 9.334, 9.422], [1.859, 6.684, 12.573], [5.664, 2.043, 7.365], [4.088, 3.887, 6.424], [4.992, 8.235, 8.424], [2.277, 0.189, 10.084], [6.736, 4.058, 6.004], [1.229, 5.186, 10.26], [9.41, 3.754, 5.821], [3.172, 0.178, 21.507], [8.017, 5.032, 15.981], [1.759, 5.434, 21.992], [1.707, 5.419, 19.924], [1.991, 9.113, 19.849], [8.38, 1.936, 23.471], [8.382, 8.932, 23.472], [4.419, 4.814, 18.973], [0.644, 0.185, 21.706], [5.895, 3.686, 21.707], [0.322, 8.936, 23.518], [5.212, 5.555, 14.542], [9.676, 0.184, 23.099], [1.57, 4.236, 17.352], [3.276, 7.039, 18.385], [1.76, 8.934, 21.992], [9.161, 0.509, 15.292], [8.381, 5.436, 23.474], [4.063, 2.279, 18.887], [7.894, 1.788, 16.552], [3.012, -0.033, 17.218], [1.442, 6.589, 15.179], [6.788, 5.625, 19.847], [4.914, 10.087, 19.119], [4.827, 6.642, 19.548], [6.379, 1.652, 13.125], [8.423, 7.179, 21.514], [3.13, 8.932, 23.465], [8.424, 0.18, 21.515], [0.322, 1.935, 23.519], [1.298, 7.304, 19.391], [5.669, 9.255, 16.196], [10.141, 7.324, 16.05], [5.896, 0.187, 21.706], [3.171, 3.682, 21.508], [0.643, 3.684, 21.704], [4.424, 7.184, 23.093], [9.895, 7.746, 19.324], [7.012, 8.936, 21.999], [1.758, 1.936, 21.991], [4.3, 6.948, 15.922], [5.57, 1.935, 23.52], [6.005, 7.302, 18.024], [0.892, 1.78, 16.679], [7.184, 8.798, 19.859], [4.423, 0.184, 23.092], [9.676, 3.684, 23.098], [2.613, 5.968, 16.685], [1.803, 1.847, 19.868], [0.645, 7.184, 21.705], [5.897, 7.186, 21.708], [5.809, 3.268, 18.817], [4.424, 3.684, 23.092], [5.57, 5.434, 23.52], [8.701, 6.511, 17.28], [6.797, 0.179, 19.17], [7.157, 3.75, 17.36], [7.01, 1.936, 21.998], [3.129, 1.933, 23.462], [3.13, 5.436, 23.463], [0.323, 5.433, 23.518], [9.676, 7.184, 23.098], [6.05, 1.512, 17.565], [8.087, 7.15, 19.254], [3.173, 7.18, 21.507], [8.26, 0.378, 17.822], [1.149, 3.712, 14.842], [8.421, 3.683, 21.515], [7.011, 5.435, 22.0], [5.57, 8.937, 23.52], [3.083, 0.313, 19.269], [9.508, 5.846, 14.794], [6.675, 4.279, 14.702], [9.469, 9.81, 15.518], [1.755, 0.354, 15.771], [1.055, 10.113, 13.683], [6.885, 2.029, 19.924], [2.029, 10.425, 11.735], [6.669, 6.722, 15.556], [5.962, 10.22, 13.063], [3.046, 3.07, 14.019], [0.99, 6.992, 17.462], [3.722, 4.502, 15.347], [4.052, 8.3, 12.974], [8.784, 8.789, 15.188], [4.813, 0.53, 16.27], [3.355, 1.354, 14.952], [4.569, 2.709, 10.642], [2.558, 3.597, 19.367], [6.508, 1.472, 15.092], [0.113, 9.48, 16.125], [0.76, 5.413, 13.692], [1.041, 9.984, 12.464]]}, "run_times": ["melt and quench of 2 cells with the learned potential PET-MAD, 64 runs (165 atoms): 2,082 to 5,912 s each on 4 vCPUs (AMD EPYC, Intel Xeon).", "r²SCAN relaxation, 128 runs (165 atoms): 123 to 1,053 s each on 16 vCPUs (AMD EPYC, Intel Xeon).", "HSE06 single point, 4 runs (165 atoms): 531 to 640 s each on 16 vCPUs (AMD EPYC, Intel Xeon)."]}